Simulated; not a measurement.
{"formula": "HfIrPdAl", "space_group": "F-43m", "property": "plasma frequency and Fermi velocity", "method": {"name": "r²SCAN", "program": "The DFT code and BoltzTraP2 26.3.1", "known_error": "In our tests on 28 metals, its plasma frequencies missed the measured ones by 13% in the median and were mostly too high, most of all in the magnets Fe and FeSn, at 1.7 and 2.6 times the measured."}, "notes": ["BoltzTraP2 interpolated the bands from 120 irreducible k-points. The sums over the Fermi surface are at 300 K, without spin–orbit coupling. The plasma frequency is Drude's, unscreened. All electrons are taken to have one mean free path λ, which isn't calculated. Correlations that make electrons heavier are left out."], "structure": {"cell": {"a": 6.341}, "sites": [["Hf", "4a", 0, 0, 0], ["Ir", "4c", 0.25, 0.25, 0.25], ["Pd", "4d", 0.75, 0.75, 0.75], ["Al", "4b", 0.5, 0.5, 0.5]], "relaxed_in": "r²SCAN", "starting_structure": "a calculated one from the Alexandria database"}, "values": {"plasma_frequency_eV": 5.11, "rms_fermi_velocity_1e5_m_per_s": 5.68, "resistivity_times_mean_free_path_1e-16_ohm_m2": 11.3}, "ground_state": {"method": "r²SCAN", "program": "dft", "energy_above_hull_meV_per_atom": 48, "magnetic_order": "none"}, "notes_on_the_results": {"notes": ["On their own k-mesh, these sums have 0.49 states per eV and atom at the Fermi level."]}, "run_times": {"this_property": ["r²SCAN single point with band energies, 3 runs (4 atoms, 9×9×9 k-mesh): from 5 s (bands at 56 k-points) to 15 s (bands at 320 k-points) on 4 vCPUs (AMD EPYC), summing to 27 s.", "BoltzTraP2, band interpolation and Boltzmann transport, 2 runs (4 atoms, 2 bands): 7 s (56 irreducible k-points) and 7 s (120 irreducible k-points) on 4 vCPUs (Intel Xeon).", "Together these used 2.7 vCPU-minutes."]}}